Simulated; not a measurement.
{"formula": "Na2CuSb2", "space_group": "C2/m", "property": "relaxed structure and formation energy", "method": {"name": "r²SCAN+rVV10", "program": "dft"}, "notes": ["A learned potential took the relaxation's first steps, and DFT finished it. No distortion of lower symmetry was looked for, except any that an order of spins or orbitals brings, so the crystal may be unstable against one.", "The values with spin–orbit coupling rest on a further run, with no atom moved. All the others leave it out.", "The hull is built from a list of measured and predicted phases of these elements, in the same method. Most of those were relaxed by a learned potential and then loosely by DFT, which in a few left the potential's cell as it was.", "In our tests the cohesive energies of 22 transition metals missed by 0.4 eV per atom on average, and a compound carries its elements' errors in proportion.", "The states at the Fermi level are averaged over about 0.1 eV.", "A label such as Na1 counts that element's sites, in the structure's order.", "The formation energy is relative to bcc Na, fcc Cu and rhombohedral Sb.", "Our list of phases has no other structure of this formula, so none was compared."], "structure": {"cell": {"a": 11.2, "b": 4.549, "c": 10.847, "beta": 119.47}, "sites": [["Na", "4i", 0.0057, 0, 0.1757], ["Na", "4i", 0.1886, 0, 0.6028], ["Cu", "4i", 0.2789, 0, 0.1414], ["Sb", "4i", 0.3531, 0, 0.9387], ["Sb", "4i", 0.4886, 0, 0.6239]], "relaxed_in": "r²SCAN+rVV10", "before_relaxation": {"source": "a calculated one from the Alexandria database", "space_group": "C2/m", "cell": {"a": 11.339, "b": 4.602, "c": 11.037, "beta": 119.21}, "sites": [["Na", "4i", 0.006, 0, 0.1757], ["Na", "4i", 0.1902, 0, 0.6052], ["Cu", "4i", 0.2795, 0, 0.145], ["Sb", "4i", 0.3525, 0, 0.9415], ["Sb", "4i", 0.4889, 0, 0.6235]]}}, "values": {"formation_energy_eV_per_atom": -0.319, "energy_above_hull_meV_per_atom": 31, "cohesive_energy_eV_per_atom": 2.72, "band_gap_eV": 0.0, "states_at_fermi_level_per_eV_per_atom": 0.29, "unenhanced_sommerfeld_coefficient_mJ_per_K2_per_mol_of_atoms": 0.69, "density_g_per_cm3": 4.87, "volume_Å3_per_atom": 24.06, "magnetic_order": "none", "formation_energy_with_spin_orbit_eV_per_atom": -0.321, "band_gap_with_spin_orbit_eV": 0.0, "states_at_fermi_level_with_spin_orbit_per_eV_per_atom": 0.29, "dimensions_of_bonding": 3, "is_polar": false, "nearest_neighbours_Å": {"Cu–Sb": 2.6, "Na–Sb": 3.13}, "neighbours": {"Na1": "7 Sb at 3.13 to 3.58 Å, 4 Cu (1 at 3.26, 2 at 3.29 and 1 at 3.35 Å) and 3 Na (1 at 3.75 and 2 at 3.82 Å)", "Na2": "6 Sb at 3.17 to 3.28 Å, 2 Cu at 3.47 Å and 7 Na at 3.68 to 4.04 Å", "Cu": "4 Sb (1 at 2.60, 2 at 2.62 and 1 at 2.71 Å) and 6 Na at 3.26 to 3.47 Å", "Sb1": "3 Cu (2 at 2.62 and 1 at 2.71 Å), 1 Sb at 2.88 Å and 6 Na at 3.17 to 3.58 Å", "Sb2": "1 Cu at 2.60 Å, 1 Sb at 2.82 Å and 7 Na at 3.13 to 3.28 Å"}, "shortest_distances_of_other_pairs_Å": {"Cu–Cu": 3.61}, "lowest_mixture_of_other_formulas": [{"formula": "NaSb", "space_group": "P2_1/c", "share_of_atoms": 0.8, "formation_energy_eV_per_atom": -0.437, "structure_is_from": "the Materials Project"}, {"formula": "Cu", "share_of_atoms": 0.2}], "energy_above_that_mixture_meV_per_atom": 31}, "notes_on_the_results": {"notes": ["The relaxed crystal is itself among the listed phases, one from Alexandria.", "No lower state came from starting with parallel or opposed spins.", "Its electrons could fill whole bands, but these overlap the next by at least 1.86 eV."], "on_the_method": {"known_error": "On compounds with a large volume per atom in our tests, it missed measured formation enthalpies by 0.06 eV per atom and volumes by 1.7% on average. Its competing phases and elements may have used any of our builds. Put on one zero, their energies agreed within 0.13 meV per atom in nine of ten, but about one magnetic run in fifty ended in another state."}}, "run_times": {"relaxation_and_ground_state": ["The learned potential PET-MAD, first guess at the structure, which DFT may not use (10 atoms): 16 s on 4 vCPUs (AMD EPYC).", "r²SCAN+rVV10 single point, 2 runs (10 atoms): 18 s (50 k-points, spin-polarised) and 24 s (160 k-points, light settings) on 4 vCPUs (Intel Xeon).", "r²SCAN+rVV10 single point, 8 runs: from 12 s (10 atoms, 160 k-points, spin-polarised, light settings) to 39 s (20 atoms, 80 k-points, spin-polarised, light settings) on 16 vCPUs (Intel Xeon), summing to 2.9 min.", "r²SCAN+rVV10 relaxation (10 atoms, 192 k-points, 6 steps): 27 s on 16 vCPUs (Intel Xeon).", "r²SCAN+rVV10 single point with band energies (10 atoms, 225 k-points, bands at 276 k-points): 26 s on 16 vCPUs (Intel Xeon).", "r²SCAN+rVV10 single point with density of states (10 atoms, 100 k-points, 800-point k-mesh for the density of states): 16 s on 16 vCPUs (Intel Xeon).", "r²SCAN+rVV10+SOC single point with density of states (10 atoms, 100 k-points, 800-point k-mesh for the density of states): 49 s on 16 vCPUs (Intel Xeon).", "Together these used 82 vCPU-minutes."]}}